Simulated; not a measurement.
{"material": "amorphous SiO₂/largely crystalline HfO₂ with an oxide layer of 75% U and 25% Be", "family": "dipole layers between amorphous silica and largely crystalline hafnia", "design": {"dopant": "Be", "codopant": "U", "share": 75}, "added_cations_1e14_per_cm2": {"Be": 1.81, "U": 5.44}, "method": "Learned potentials made this structure. NEP89 quenched the two films, and PET-MAD relaxed them, and then, with every mass set to 25 u, melted the middle of the stack at 5000 K, held it at 3200 K for 4.5 ps, cooled it to 1400 K in 9 ps and then to 100 K, and relaxed it. r²SCAN at 500 eV (PAW, Γ point, dipole correction) then relaxed it for up to 12 steps, towards 0.12 eV/Å. Atoms tagged 0 stayed where the potentials put them, and those tagged 2 moved as one body. The undoped stacks' and crystalline oxides' values were calculated beforehand in the DFT code, with the same PAW files. A threshold shift is the vacuum step of a blank, which is the same stack with a layer of HfO₂, less this stack's.", "check_against_measurements": "This method missed its check: for six elements, differences between mean shifts were 0.32 V off, where 0.25 was allowed and predicting no change gives 0.44. That supports a large change's direction, and not its size. The other quantities are unchecked. No measured shift was compared for Be. No measured shift was compared for U.", "limits": "There is no silicon channel, gate metal or fixed charge, and the layer was put at the interface by hand. The potentials have no explicit long-range electrostatics. PET-MAD's energies favour large dipoles more than r²SCAN's do, so it probably exaggerates differences between layers. The slab's free faces can set its gap. The melt's height is fixed by an assumed volume for each oxide, which the added thickness mostly repeats.", "note": "This is one small glass. Its step scatters from glass to glass by 0.6 to 1.2 V, depending on the layer, so only the mean of many is a prediction. A state's shares are as the DFT code divides it among the atoms, and another division would give other shares.", "zero_of_the_shifts": "The blank only adds HfO₂ to HfO₂, which should shift nothing, yet its vacuum step lies 0.26 ± 0.05 V from that of the stack with no layer, for an unknown cause. So the zero of these shifts is unsure by about that much, and those from the blank were mostly more negative than the measured ones. This layer's mean shift is negative from the blank and positive from the stack with no layer, so the calculation doesn't show which way it moves a threshold.", "threshold_shift_of_all_cells_V": {"mean": -0.044, "standard_error": 0.062, "cells": 123, "mean_from_the_stack_with_no_layer": 0.228}, "r2SCAN": {"vacuum_step_hafnia_less_silica_eV": -1.664, "slab_gap_eV": 1.585, "highest_filled_state_shares": {"O": 0.91, "Si": 0.0, "Hf": 0.04, "U": 0.05, "Be": 0.0}, "lowest_empty_state_shares": {"O": 0.07, "Si": 0.0, "Hf": 0.0, "U": 0.93, "Be": 0.0}, "threshold_shift_V": 0.748, "largest_force_left_eV_per_angstrom": 0.105, "dopants": {"Be": {"effective_coordination_number": 2.8, "oxygen_bond_angstrom": 1.581, "share_of_its_oxygens_on_Si": 0.5, "share_of_its_oxygens_on_Hf": 0.5}, "U": {"effective_coordination_number": 4.22, "oxygen_bond_angstrom": 1.985, "share_of_its_oxygens_on_Si": 0.38, "share_of_its_oxygens_on_Hf": 0.33}}, "Si_O_Si_bridges": 43, "oxygens_on_one_Si": 12, "O_O_bonds": 0}, "structure_from_the_learned_potentials": {"cell_angstrom": [10.5, 10.5, 30.0], "elements": "O O O O O O O O O O Si O O Si O Si O Si Si Si O O Si O Si Si O O O O O O O O O Si Si Si Si O O O O Si Si Si Si O O O O O O Si O Si Si Si O Si Si O O O Si O O O O O O O O O Hf O O Hf O O O O Hf Hf O Hf Hf O O O O O O O Hf Hf Hf O O O Hf O O O O Hf O O O O O Hf Hf O O O O Hf O O O Hf Hf O O Hf Hf O O O Hf O Hf O O Hf Hf O Hf O Hf O O O U O U O O O O O O O Be U O O O U O O U O O Be O O O O O U", "tags": "1111110101100110011011001100011111101000000011001010110101000101010000002122121222221111211211111221122111122212122222112121221122222111112122111111111111111111111111111111", "positions_angstrom": [[0.844, 8.423, 12.751], [9.04, 7.261, 13.78], [8.775, 9.856, 10.596], [0.575, 0.781, 10.511], [6.637, 5.079, 17.547], [7.614, 1.068, 12.329], [4.453, 9.65, 6.894], [7.724, 10.104, 19.001], [8.537, 1.467, 6.446], [2.756, 9.152, 16.874], [3.914, 5.826, 12.298], [7.376, 3.233, 5.132], [0.946, 4.693, 7.134], [4.449, 3.038, 13.825], [6.082, 10.483, 10.66], [6.876, 3.673, 9.056], [5.668, 2.308, 6.658], [1.832, 1.923, 13.088], [0.656, 2.444, 10.361], [7.638, 4.477, 6.174], [7.618, 4.661, 10.116], [6.958, 2.124, 9.53], [7.037, 1.801, 5.918], [3.736, 7.984, 8.953], [7.248, 1.455, 13.854], [10.078, 10.229, 9.704], [4.227, 7.091, 6.546], [0.634, 2.072, 6.726], [2.06, 8.692, 7.028], [7.142, 8.912, 12.524], [4.729, 7.103, 12.967], [4.14, 5.895, 10.678], [1.207, 2.643, 19.204], [9.85, 3.418, 10.217], [2.295, 5.907, 12.572], [10.15, 5.696, 7.158], [8.097, 8.676, 14.022], [1.544, 3.213, 7.464], [5.978, 0.838, 9.305], [6.539, 0.26, 5.541], [0.088, 8.867, 8.86], [5.784, 6.479, 8.523], [7.687, 3.846, 7.672], [4.573, 2.698, 7.783], [2.36, 2.79, 15.967], [4.854, 7.048, 9.734], [0.469, 8.68, 7.278], [9.09, 5.178, 6.033], [7.027, 0.06, 14.677], [5.279, 3.87, 8.698], [1.184, 0.468, 13.01], [10.352, 9.984, 6.502], [1.317, 2.808, 11.821], [7.458, 10.197, 11.493], [9.738, 0.863, 8.633], [0.368, 9.727, 13.604], [5.798, 6.813, 6.916], [9.249, 4.946, 10.081], [4.536, 1.378, 8.739], [9.944, 0.983, 7.032], [3.575, 8.362, 7.364], [5.814, 7.855, 10.693], [6.461, 5.6, 6.087], [3.802, 3.212, 15.325], [6.073, 9.755, 6.757], [3.446, 1.985, 13.073], [9.519, 5.755, 8.651], [6.605, 8.215, 6.605], [3.15, 3.108, 7.123], [6.627, 10.364, 8.173], [1.504, 2.949, 9.051], [10.481, 7.232, 6.761], [4.712, 1.478, 23.05], [8.187, 2.24, 19.366], [1.21, 8.2, 24.44], [1.208, 9.453, 22.857], [7.312, 7.478, 17.626], [6.459, 5.615, 23.339], [4.686, 2.525, 19.174], [1.212, 6.728, 23.052], [6.458, 4.24, 24.81], [8.206, 9.455, 22.857], [9.96, 5.617, 23.34], [4.712, 2.948, 24.441], [5.017, 7.678, 19.771], [1.212, 4.085, 20.713], [10.07, 1.482, 19.448], [10.077, 5.474, 21.272], [8.21, 6.731, 23.05], [9.604, 5.493, 16.546], [10.005, 2.947, 20.965], [1.213, 4.202, 22.86], [7.961, 7.537, 20.146], [5.589, 9.248, 16.654], [3.199, 6.611, 19.516], [9.845, 6.703, 19.643], [4.42, 9.356, 20.754], [2.962, 1.8, 24.867], [2.96, 4.241, 24.818], [9.533, 2.731, 17.057], [8.182, 3.826, 20.758], [9.955, 1.802, 24.867], [2.962, 7.052, 24.868], [6.473, 5.298, 21.149], [6.424, 10.378, 21.166], [6.522, 6.251, 19.259], [4.577, 0.043, 19.198], [6.459, 9.492, 24.815], [8.21, 1.483, 23.041], [4.71, 6.73, 23.048], [3.054, 0.311, 21.232], [9.958, 0.366, 23.34], [4.708, 3.898, 20.752], [6.459, 7.049, 24.866], [9.96, 7.051, 24.866], [4.716, 9.454, 22.855], [4.707, 4.203, 22.859], [2.96, 0.366, 23.34], [2.594, 8.235, 20.69], [5.014, 6.518, 15.913], [1.209, 1.478, 23.057], [2.948, 1.457, 19.478], [4.712, 8.199, 24.439], [9.745, 0.322, 21.077], [2.96, 9.492, 24.808], [8.21, 2.95, 24.436], [6.321, 1.288, 19.486], [2.924, 2.903, 20.96], [8.21, 4.207, 22.854], [6.464, 1.798, 24.864], [8.209, 8.2, 24.441], [9.958, 4.243, 24.811], [6.462, 0.363, 23.339], [2.938, 5.407, 21.209], [1.341, 0.08, 19.128], [1.131, 6.112, 16.952], [8.352, 9.359, 20.774], [6.566, 1.194, 17.367], [1.21, 2.951, 24.444], [1.159, 6.674, 14.993], [2.961, 5.613, 23.344], [9.955, 9.493, 24.812], [8.42, 5.203, 19.315], [4.665, 5.229, 19.26], [7.454, 6.209, 16.155], [8.539, 2.177, 14.503], [0.351, 6.455, 13.125], [9.863, 5.848, 11.299], [0.739, 9.649, 15.178], [10.307, 8.301, 20.81], [4.452, 4.444, 12.997], [9.256, 9.786, 13.492], [0.186, 7.684, 17.947], [10.165, 4.494, 13.847], [5.865, 7.902, 12.163], [4.526, 8.132, 15.219], [6.746, 7.831, 14.619], [1.155, 5.567, 19.21], [2.892, 6.702, 17.572], [7.452, 10.114, 16.799], [7.644, 4.763, 14.988], [5.93, 2.407, 13.901], [9.738, 3.591, 15.483], [4.013, 9.567, 14.31], [9.849, 0.226, 17.534], [1.224, 8.681, 21.36], [1.388, 2.449, 14.608], [6.405, 2.734, 21.008], [2.357, 1.549, 17.0], [8.584, 8.856, 15.772], [1.505, 4.1, 16.473], [1.099, 9.877, 17.192]]}, "structure_after_r2SCAN": {"cell_angstrom": [10.5, 10.5, 30.0], "elements": "O O O O O O O O O O Si O O Si O Si O Si Si Si O O Si O Si Si O O O O O O O O O Si Si Si Si O O O O Si Si Si Si O O O O O O Si O Si Si Si O Si Si O O O Si O O O O O O O O O Hf O O Hf O O O O Hf Hf O Hf Hf O O O O O O O Hf Hf Hf O O O Hf O O O O Hf O O O O O Hf Hf O O O O Hf O O O Hf Hf O O Hf Hf O O O Hf O Hf O O Hf Hf O Hf O Hf O O O U O U O O O O O O O Be U O O O U O O U O O Be O O O O O U", "tags": "1111110101100110011011001100011111101000000011001010110101000101010000002122121222221111211211111221122111122212122222112121221122222111112122111111111111111111111111111111", "positions_angstrom": [[0.898, 8.425, 12.608], [9.099, 7.33, 13.689], [8.771, 9.854, 10.555], [0.567, 0.778, 10.516], [6.783, 5.21, 17.415], [7.697, 1.117, 12.284], [4.453, 9.65, 6.894], [7.756, 10.237, 18.842], [8.537, 1.467, 6.446], [2.817, 9.341, 16.92], [3.975, 5.852, 12.271], [7.376, 3.233, 5.132], [0.946, 4.693, 7.134], [4.546, 3.082, 13.764], [6.079, 10.514, 10.679], [6.876, 3.673, 9.056], [5.668, 2.308, 6.658], [1.929, 1.941, 13.032], [0.66, 2.439, 10.352], [7.638, 4.477, 6.174], [7.621, 4.656, 10.123], [6.966, 2.121, 9.518], [7.037, 1.801, 5.918], [3.736, 7.984, 8.953], [7.327, 1.474, 13.812], [10.088, 10.228, 9.693], [4.227, 7.091, 6.546], [0.634, 2.072, 6.726], [2.06, 8.692, 7.028], [7.192, 8.963, 12.492], [4.766, 7.139, 12.957], [4.18, 5.918, 10.661], [1.286, 2.864, 19.024], [9.851, 3.414, 10.228], [2.352, 5.886, 12.534], [10.15, 5.696, 7.158], [8.178, 8.798, 13.967], [1.544, 3.213, 7.464], [5.978, 0.838, 9.305], [6.539, 0.26, 5.541], [0.088, 8.867, 8.86], [5.784, 6.479, 8.523], [7.687, 3.846, 7.672], [4.573, 2.698, 7.783], [2.45, 2.884, 15.883], [4.875, 7.077, 9.724], [0.469, 8.68, 7.278], [9.09, 5.178, 6.033], [7.141, 0.022, 14.569], [5.279, 3.87, 8.698], [1.354, 0.459, 12.943], [10.352, 9.984, 6.502], [1.357, 2.814, 11.791], [7.483, 10.239, 11.457], [9.738, 0.863, 8.633], [0.489, 9.736, 13.503], [5.798, 6.813, 6.916], [9.246, 4.931, 10.058], [4.536, 1.378, 8.739], [9.944, 0.983, 7.032], [3.575, 8.362, 7.364], [5.833, 7.893, 10.678], [6.461, 5.6, 6.087], [3.893, 3.289, 15.251], [6.073, 9.755, 6.757], [3.54, 2.045, 13.005], [9.519, 5.755, 8.651], [6.605, 8.215, 6.605], [3.15, 3.108, 7.123], [6.627, 10.364, 8.173], [1.504, 2.949, 9.051], [10.481, 7.232, 6.761], [4.787, 1.68, 22.863], [8.229, 2.425, 19.185], [1.285, 8.402, 24.252], [1.282, 9.656, 22.669], [7.394, 7.636, 17.469], [6.534, 5.817, 23.152], [4.755, 2.727, 18.976], [1.287, 6.93, 22.865], [6.533, 4.442, 24.622], [8.281, 9.658, 22.67], [10.035, 5.819, 23.152], [4.787, 3.15, 24.254], [5.089, 7.882, 19.578], [1.294, 4.28, 20.534], [10.143, 1.712, 19.246], [10.199, 5.686, 21.089], [8.284, 6.933, 22.862], [9.688, 5.569, 16.415], [10.07, 3.153, 20.763], [1.288, 4.404, 22.672], [8.039, 7.731, 19.996], [5.602, 9.31, 16.576], [3.288, 6.815, 19.313], [9.918, 6.906, 19.499], [4.495, 9.562, 20.567], [3.037, 2.002, 24.68], [3.034, 4.443, 24.631], [9.716, 2.856, 17.034], [8.233, 3.999, 20.583], [10.03, 2.004, 24.68], [3.037, 7.254, 24.68], [6.542, 5.494, 20.971], [6.495, 10.591, 20.98], [6.603, 6.459, 19.11], [4.649, 0.237, 19.011], [6.534, 9.694, 24.628], [8.285, 1.685, 22.854], [4.785, 6.932, 22.861], [3.114, 0.494, 21.036], [10.032, 0.568, 23.153], [4.768, 4.097, 20.563], [6.534, 7.251, 24.679], [10.035, 7.253, 24.678], [4.791, 9.657, 22.667], [4.782, 4.405, 22.671], [3.034, 0.568, 23.152], [2.659, 8.439, 20.469], [5.158, 6.534, 15.854], [1.284, 1.68, 22.869], [3.018, 1.651, 19.273], [4.786, 8.402, 24.252], [9.801, 0.534, 20.869], [3.035, 9.695, 24.621], [8.285, 3.152, 24.248], [6.38, 1.482, 19.292], [3.0, 3.094, 20.773], [8.285, 4.41, 22.666], [6.539, 2.001, 24.677], [8.284, 8.402, 24.253], [10.033, 4.445, 24.624], [6.537, 0.565, 23.152], [3.021, 5.613, 21.0], [1.346, 0.286, 18.98], [1.217, 6.21, 16.838], [8.439, 9.554, 20.622], [6.679, 1.253, 17.162], [1.285, 3.153, 24.256], [1.217, 6.749, 14.844], [3.036, 5.815, 23.157], [10.03, 9.695, 24.625], [8.504, 5.402, 19.177], [4.753, 5.436, 19.064], [7.551, 6.294, 15.995], [8.594, 2.17, 14.544], [0.391, 6.47, 13.021], [9.881, 5.856, 11.26], [0.917, 9.614, 15.059], [10.383, 8.516, 20.629], [4.576, 4.489, 12.95], [9.381, 9.855, 13.403], [0.273, 7.844, 17.77], [10.252, 4.507, 13.737], [5.902, 7.956, 12.145], [4.534, 8.135, 15.214], [6.827, 7.904, 14.589], [1.24, 5.752, 19.003], [2.99, 6.855, 17.331], [7.508, 10.092, 16.72], [7.775, 4.764, 14.902], [6.012, 2.418, 13.873], [9.807, 3.653, 15.402], [4.054, 9.562, 14.288], [9.853, 0.325, 17.363], [1.307, 8.928, 21.156], [1.47, 2.464, 14.557], [6.454, 2.925, 20.826], [2.466, 1.678, 16.954], [8.745, 8.91, 15.665], [1.602, 4.214, 16.34], [1.115, 9.981, 17.087]]}, "run_times": ["melt and quench of 2 cells with the learned potential PET-MAD, 64 runs (172 atoms): 2,895 to 4,950 s each on 4 vCPUs (AMD EPYC, Intel Xeon).", "r²SCAN relaxation, 128 runs (172 atoms): 465 to 4,455 s each on 16 vCPUs (AMD EPYC, Intel Xeon).", "HSE06 single point, 4 runs (172 atoms): 569 to 924 s each on 16 vCPUs (AMD EPYC)."]}